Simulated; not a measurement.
{"film": "amorphous GeS₂", "guest": "Bi", "method": "Plane-wave PAW DFT in our DFT code, at Γ, in fixed periodic cells with one added atom of the guest. Many starts were proposed by a learned potential, and r²SCAN found every structure here, with a cutoff of 330 eV, coarse grids and a held total spin. Energies are single points at those structures, with a free spin and the program's search for lower electronic states, in r²SCAN, r²SCAN+rVV10 and PBEsol at 570 eV, and in HSE06 and DD-PBE0 at 510 eV. (The cutoffs are smooth, and the program's warnings quote their upper ends, 10% higher.) Another method may prefer another site, spin or path than r²SCAN's. DD-PBE0 is PBE0 with 1/ε∞ of exact exchange, here 0.23. A full shell with a wide gap was tested for a magnetic state only in r²SCAN. There is no spin–orbit coupling, and no thermal or zero-point term. A cell's highest filled and lowest empty Kohn–Sham levels are given where they lie at the guest, shifted for its images, which can put them outside the gap.", "cells": "The film is modelled by 6 periodic cells, with no surface, which were chosen from 10 for a low energy and a wide gap. First a learned NEP potential quenched them from the melt at a median rate of about 0.5 K/ps under 0.3 GPa, and the learned PET-MAD-S 1.6 annealed those. r²SCAN, in an earlier build of our DFT code, then aged each by keeping whichever of over 100 local disturbances lowered it, and r²SCAN+rVV10 relaxed it to zero stress. This record uses 2 of them. ", "check_against_measurements": "We found no measured energy of solution or charge level to check these against. In As₂Se₃, cells with Cu, Ag or Au are stablest at −1 at mid-gap, while tracers of all three drift as about +1 in the real glass. In HSE06, +1 lies under 0.1 eV higher (4% of the gap or less). The guest's Bader charge is nearly the same at both, so the glass holds the two further electrons. Ten ions' bonds in silica, two silicate glasses and As₂Se₃ were a mean of 3.7% from those in X-ray absorption, and mostly too long, which missed our mark of 3%. The measured ions have compensating charges nearby, which these lack, and six are in a glass of another composition.", "known_errors": "Cells scatter by a median 0.14 eV, and in 10 trials another seed's first search moved the stablest energy by a mean of 0.15 eV (each about 6% of a typical one), and at worst by 0.65 eV. In cells four times as large, 9 energies at charge +1 moved by a mean of 0.02 eV (about 1%), 16 at +2 by 0.10 eV (2%), and 10 at higher charges by 0.25 eV (5%), and at worst by 0.53 eV. About a tenth of charged sites have a potential that is centred away from the guest, and can be further off. VASP's r²SCAN, at the same structures, differed from 21 energies of solution by a mean of 0.04 eV (1.5%). A search twice as hard found a site over 0.1 eV lower for 16 of 81 charges, and ended that much higher for 3. Real films have rarer and deeper sites, and other defects, than a few small cells do, and their density may differ.", "film_alone": {"atoms_in_a_cell": {"Ge": 34, "S": 68}, "density_g_per_cm3": 2.77, "r²SCAN_permittivity_at_Γ_as_a_median_of_three_cells": {"static": 6.29, "optical": 4.33}, "flaws_summed_over_these_cells": {"Ge with 2 bonds": 3, "Ge with 3 bonds": 2}}, "definitions": "An energy of solution is that of moving one atom from its own crystal (rhombohedral Bi, relaxed in each semilocal method on a dense mesh), or from the vacuum, to the lowest site found in a cell. Any electrons go to or from the middle of that method's gap. A real contact sets another Fermi level, and each eV higher adds the charge × 1 eV, so a negative energy needn't mean that the metal dissolves. A charge is the whole cell's, and needn't be the guest's oxidation state. Its images are corrected by Kumagai and Oba's scheme. Charges from −1 to +4 were tried. A learned potential relaxed over 100 starts in a cell, in its voids and its bonds, and at each charge r²SCAN relaxed the lowest few and some others. The guest replaces no atom, so a slow reaction with the film could end lower. A charge has values only if r²SCAN leaves no loose electron, hole or spin in the film in at least half of the cells, though the film's own bonds may take up or give a pair of electrons. A level under 0 or over the gap lies in a band. Two of the film's atoms count as bonded up to 0.33 Å over their covalent radii's sum, unless both are Si, Ge, B or P and they share two or more N, O or C neighbours. A bond is listed as broken or made only if their distance also changes by over 0.5 Å, and a metal's contacts with metals, Si or Ge aren't listed.", "stablest_charge_at_mid-gap": {"r²SCAN": "0", "r²SCAN+rVV10": "0", "PBEsol": "−1", "HSE06": "0", "DD-PBE0": "0"}, "its_mean_energy_of_solution_eV": {"from_its_crystal": {"r²SCAN": -0.28, "r²SCAN+rVV10": -0.43, "PBEsol": -0.21}, "from_the_free_atom": {"r²SCAN": -2.56, "r²SCAN+rVV10": -2.97, "PBEsol": -3.11, "HSE06": -2.43, "DD-PBE0": -2.44}}, "references'_moments_μB": {"the_free_atom": 3.0}, "methods_agree_on": {"the_stablest_charge": false, "the_sign_from_its_crystal": true, "the_sign_from_the_free_atom": true}, "by_charge": {"−1": {"mean_from_its_crystal_eV": {"r²SCAN": -0.18, "r²SCAN+rVV10": -0.32, "PBEsol": -0.21}, "mean_from_the_free_atom_eV": {"r²SCAN": -2.46, "r²SCAN+rVV10": -2.86, "PBEsol": -3.11, "HSE06": -2.28, "DD-PBE0": -2.3}, "r²SCAN_lowest_sites": {"cell 1": {"from_its_crystal_eV": 0.29, "charge_correction_in_that_eV": 0.16, "film's_bonds_changed": {"broken": {"Ge–S": 2}}, "neighbours_Å": "S 2.61, S 2.61, Ge 2.81, Ge 3.19", "guest's_Bader_charge_e": 1.03, "cell's_moment_μB": 0, "atoms_within_3.6_Å_of_the_guest_xyz": "S 2.36 -0.92 -0.61; S -0.86 -1.69 -1.80; Ge 0.24 -2.31 1.57; Ge 0.42 1.03 -2.99; Ge 1.09 -2.66 -1.44; S -1.04 0.69 3.20"}, "cell 2": {"from_its_crystal_eV": -0.65, "charge_correction_in_that_eV": 0.17, "film's_bonds_changed": {"broken": {"Ge–S": 1}}, "neighbours_Å": "S 2.58, S 2.59, Ge 2.76", "guest's_Bader_charge_e": 0.95, "cell's_moment_μB": 0, "atoms_within_3.6_Å_of_the_guest_xyz": "S 0.42 2.51 -0.41; S -2.43 0.43 -0.78; Ge 0.82 -0.10 -2.63"}}}, "0": {"mean_from_its_crystal_eV": {"r²SCAN": -0.28, "r²SCAN+rVV10": -0.43, "PBEsol": -0.2}, "mean_from_the_free_atom_eV": {"r²SCAN": -2.56, "r²SCAN+rVV10": -2.97, "PBEsol": -3.1, "HSE06": -2.43, "DD-PBE0": -2.44}, "r²SCAN_lowest_sites": {"cell 1": {"from_its_crystal_eV": 0.16, "film's_bonds_changed": {"broken": {"Ge–S": 1}}, "neighbours_Å": "S 2.71, Ge 2.72, S 2.94", "guest's_Bader_charge_e": 0.75, "cell's_moment_μB": 1.0, "guest's_Hirshfeld_moment_μB": 0.66, "highest_filled_level": {"share_on_the_guest": 0.53}, "lowest_empty_level": {"share_on_the_guest": 0.4}, "atoms_within_3.6_Å_of_the_guest_xyz": "S 2.13 -1.12 -1.27; Ge -0.16 -2.64 0.66; S -1.69 0.34 2.39; S 2.17 1.97 1.36; S -0.97 -1.43 -3.06"}, "cell 2": {"from_its_crystal_eV": -0.72, "film's_bonds_changed": "none", "neighbours_Å": "S 2.60, Ge 2.77", "guest's_Bader_charge_e": 0.7, "cell's_moment_μB": 1.0, "guest's_Hirshfeld_moment_μB": 0.75, "highest_filled_level": {"share_on_the_guest": 0.51}, "lowest_empty_level": {"share_on_the_guest": 0.57}, "atoms_within_3.6_Å_of_the_guest_xyz": "S -2.18 1.33 -0.53; Ge 0.94 0.63 -2.52; S 2.68 -1.96 -0.29"}}}, "+1": {"mean_from_its_crystal_eV": {"r²SCAN": 0.08, "r²SCAN+rVV10": -0.08, "PBEsol": -0.12}, "mean_from_the_free_atom_eV": {"r²SCAN": -2.2, "r²SCAN+rVV10": -2.63, "PBEsol": -3.02, "HSE06": -2.12, "DD-PBE0": -2.13}, "r²SCAN_lowest_sites": {"cell 1": {"from_its_crystal_eV": 0.28, "charge_correction_in_that_eV": 0.22, "film's_bonds_changed": {"broken": {"Ge–S": 1}}, "neighbours_Å": "S 2.65, Ge 2.80, S 2.89, S 3.00, S 3.09", "guest's_Bader_charge_e": 1.1, "cell's_moment_μB": 0, "lowest_empty_level": {"share_on_the_guest": 0.36}, "atoms_within_3.6_Å_of_the_guest_xyz": "S 2.24 -1.07 -0.92; Ge -0.14 -2.63 0.95; S 1.89 1.49 1.60; S -0.87 -1.39 -2.51; S -1.55 0.23 2.66; Ge 1.01 -2.57 -2.08"}, "cell 2": {"from_its_crystal_eV": -0.13, "charge_correction_in_that_eV": 0.23, "film's_bonds_changed": "none", "neighbours_Å": "S 2.58, S 2.69, Ge 2.78", "guest's_Bader_charge_e": 1.08, "cell's_moment_μB": 0, "lowest_empty_level": {"share_on_the_guest": 0.44}, "atoms_within_3.6_Å_of_the_guest_xyz": "S -1.56 2.01 0.39; S -1.59 -0.13 -2.17; Ge 1.47 1.38 -1.91; S -1.66 -2.62 0.94; Ge -1.68 2.20 -1.85; S 3.10 -1.20 0.66"}}}, "+3": {"mean_from_its_crystal_eV": {"r²SCAN": 2.47, "r²SCAN+rVV10": 2.3, "PBEsol": 2.08}, "mean_from_the_free_atom_eV": {"r²SCAN": 0.19, "r²SCAN+rVV10": -0.25, "PBEsol": -0.82, "HSE06": 0.31, "DD-PBE0": 0.31}, "r²SCAN_lowest_sites": {"cell 1": {"from_its_crystal_eV": 3.12, "charge_correction_in_that_eV": 1.67, "film's_bonds_changed": {"broken": {"Ge–S": 1}, "made": {"Ge–S": 1}}, "neighbours_Å": "S 2.65, Ge 2.76, S 2.77, S 3.09", "guest's_Bader_charge_e": 1.07, "cell's_moment_μB": 0, "atoms_within_3.6_Å_of_the_guest_xyz": "S 2.40 -0.82 -0.78; Ge 0.10 -2.54 1.08; S -0.62 -1.29 -2.38; S -1.29 0.32 2.79; Ge 1.31 -2.46 -1.94; S 2.22 1.81 1.95"}, "cell 2": {"from_its_crystal_eV": 1.81, "charge_correction_in_that_eV": 1.3, "film's_bonds_changed": {"broken": {"S–S": 1}, "made": {"Ge–S": 1}}, "neighbours_Å": "S 2.58, S 2.64, S 2.77", "guest's_Bader_charge_e": 1.36, "cell's_moment_μB": 0, "atoms_within_3.6_Å_of_the_guest_xyz": "S -1.69 -1.76 -0.83; S 1.47 -1.47 1.63; S 1.62 -1.26 -1.87; S -0.13 1.52 -2.76; S -2.38 0.17 2.40; Ge 2.88 -1.79 0.01; Ge -0.31 -2.39 -2.41"}}}}, "charges_with_no_value": {"+2": "In r²SCAN a hole lies in the film, or in a new bond between its anions, in most or all of the cells.", "+4": "In r²SCAN a hole lies in the film, or in a new bond between its anions, in most or all of the cells."}, "doubts": ["Some of these results are doubtful; see the notes after them."], "notes_on_the_results": {"doubts": ["No lower charge than the stablest was tried.", "At charge −1 in cell 2, the guest binds to or undoes a flaw of the cell's own (Ge with 3 bonds), which may hold some of the charge, and may be rarer in a real film.", "At charge 0 in cell 2, the guest binds to or undoes a flaw of the cell's own (Ge with 3 bonds), which may hold some of the charge, and may be rarer in a real film.", "At charge +1 in cell 2, the guest binds to or undoes a flaw of the cell's own (Ge with 3 bonds), which may hold some of the charge, and may be rarer in a real film.", "At charge +3 in cell 1, the guest binds to or undoes a flaw of the cell's own (Ge with 2 bonds), which may hold some of the charge, and may be rarer in a real film.", "At charge +3 in cell 2, the guest binds to or undoes a flaw of the cell's own (Ge with 3 bonds), which may hold some of the charge, and may be rarer in a real film."]}, "run_times": ["the guest's starting places, by geometry alone, 2 runs: 9 to 12 s each on 4 vCPUs (AMD EPYC 9755).", "relaxations with a learned potential, and not DFT, 24 runs (103 atoms): 4 to 23 s each on one shared H100.", "relaxations at each charge, in r²SCAN at the searches' cutoff, in our DFT code, 2 runs (103 atoms): 178 to 232 s each on one H100.", "single points in r²SCAN, then r²SCAN+rVV10, then PBEsol, with the search for lower states, in our DFT code, 10 runs (102 to 103 atoms): 80 to 432 s each on 8 vCPUs (AMD EPYC, AMD EPYC 9755).", "single points in HSE06, then DD-PBE0, with the search for lower states, in our DFT code, 2 runs (102 atoms): 15 to 22 s each on one H200.", "single points in HSE06, then DD-PBE0, with the search for lower states, in our DFT code, 8 runs (103 atoms): 19 to 56 s each on one H100.", "relaxations of the film with the guest taken out, in r²SCAN at the searches' cutoff, in our DFT code, 2 runs (102 atoms): 937 to 982 s each on 4 vCPUs (AMD EPYC 9755).", "single points in r²SCAN, with the search for lower states, in our DFT code, 2 runs (102 atoms): 89 to 414 s each on 8 vCPUs (AMD EPYC 9755).", "the free atom in r²SCAN, in our DFT code (1 atoms): 50 s on 8 vCPUs (AMD EPYC).", "the free atom in r²SCAN+rVV10, in our DFT code (1 atoms): 84 s on 8 vCPUs (AMD EPYC).", "the free atom in PBEsol, in our DFT code (1 atoms): 26 s on 8 vCPUs (AMD EPYC).", "the free atom in HSE06, in our DFT code (1 atoms): 40 s on 8 vCPUs (AMD EPYC).", "the free atom in DD-PBE0, in our DFT code (1 atoms): 44 s on 8 vCPUs (AMD EPYC 9755).", "the guest's own crystal, relaxed in r²SCAN, in our DFT code (2 atoms): 26 s on 8 vCPUs (AMD EPYC).", "the guest's own crystal, relaxed in r²SCAN+rVV10, in our DFT code (2 atoms): 35 s on 8 vCPUs (AMD EPYC).", "the guest's own crystal, relaxed in PBEsol, in our DFT code (2 atoms): 16 s on 8 vCPUs (AMD EPYC)."]}